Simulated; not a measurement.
{"formula": "NaScSi2O6", "space_group": "C2/c", "property": "spin–orbit splittings at the band edges", "method": {"name": "r²SCAN with spin–orbit coupling", "program": "dft", "known_error": "In our tests on 11 semiconductors with no atom heavier than tellurium, r²SCAN's split-off energies were typically 5% under the measured ones (in Carrier and Wei, arXiv:cond-mat/0403409), while its gaps are usually too narrow, and its spin splittings have had only one test against measurement (Sakano et al., arXiv:1205.3005)."}, "notes": ["The bands, and so the gap, were made self-consistent with spin–orbit coupling, with no atom moved.", "The crystal has an inversion, which with time reversal keeps every level twofold, so no band's spins are split.", "Coordinates of k are in the reciprocal axes of the conventional cell.", "The remaining notes are on the crystal's structure and ground state.", "The gap in r²SCAN is typically 20 to 30% too narrow, by our tests."], "values": {"r²SCAN_gap_without_the_coupling_eV": 5.64, "r²SCAN_gap_with_the_coupling_eV": 5.64, "valence_top_at": "Γ", "conduction_bottom_at": "near k = (0.17, 0, −0.46)", "valence_spin_splitting_meV": 0, "valence_spin_splitting_coefficient_α_eV_Å": 0, "conduction_spin_splitting_meV": 0, "conduction_spin_splitting_coefficient_α_eV_Å": 0}, "structure": {"cell": {"a": 9.862, "b": 9.043, "c": 5.357, "beta": 107.41}, "sites": [["Na", "4e", 0, 0.1985, 0.25], ["Sc", "4e", 0, 0.6041, 0.25], ["Si", "8f", 0.2088, 0.0872, 0.7541], ["O", "8f", 0.1186, 0.4206, 0.1467], ["O", "8f", 0.1403, 0.2482, 0.6918], ["O", "8f", 0.1496, 0.0068, 0.9777]], "relaxed_in": "r²SCAN", "starting_structure": "a measured one from the Crystallography Open Database"}, "ground_state": {"method": "r²SCAN", "program": "dft", "energy_above_hull_meV_per_atom": 0, "magnetic_order": "none"}, "notes_on_the_results": {"notes": ["Without the coupling, neither edge is a threefold level that lies clear of the other bands, so no split-off energy is given."]}, "run_times": {"this_property": ["r²SCAN+SOC single point with band energies (20 atoms, 45 k-points, with a search for the band edges over many further k-points): 12 s on 16 vCPUs (AMD EPYC)."]}}